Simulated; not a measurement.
{"formula": "Cs2Sr2PuO6", "space_group": "C2/m", "property": "magnetic ground state among collinear orders", "method": {"name": "r²SCAN", "program": "dft", "known_error": "On compounds of Ce, Yb and the actinides in our tests, it told rightly whether a magnet has a net moment or is an antiferromagnet in 29 of 41, and gave moments to 30 of 43 that have no magnetic order."}, "notes": ["The moments are spins alone, and a site's is that within a sphere whose radius is about 0.4 of its atom's shortest bond.", "A label such as O1 counts that element's sites, in the structure's order.", "The values with spin–orbit coupling rest on a further run, with no atom moved and the spins started along c. All the others leave it out. A small change in an actinide's spin doesn't show that the coupling matters little.", "A partly filled 5f shell has several states in r²SCAN, and a calculation can end in one that is up to 0.1 eV per atom above the lowest, with another gap and another ranking of the magnetic orders.", "The moments on plutonium are the spins alone, without the orbital moment, which opposes the spin and is usually as large or larger. The real moments on plutonium, and their order, may be quite different, or they may vanish.", "r²SCAN puts the filled 5f levels of plutonium too high and the empty ones too low, so the real gap may be much wider than r²SCAN's, as it was by 1.5 to 2 eV in our tests of three dioxides."], "caution": "Some of these results are doubtful; see the notes after them.", "structure": {"cell": {"a": 6.342, "b": 10.727, "c": 7.212, "beta": 106.9}, "sites": [["Cs", "4g", 0, 0.1701, 0], ["Sr", "4h", 0, 0.3367, 0.5], ["Pu", "2c", 0, 0, 0.5], ["O", "4i", 0.2206, 0, 0.3332], ["O", "8j", 0.1904, 0.1435, 0.6596]], "relaxed_in": "r²SCAN", "starting_structure": "a calculated one from the Alexandria database"}, "values": {"magnetic_order": "ferromagnetic", "kind_of_order_is_decided_in_this_method": false, "net_moment_μB_per_formula_unit": 2.0, "magnetisation_T": 0.099, "site_moments_μB": {"Pu": 2.1, "O1": -0.06, "O2": -0.08}, "with_spin_orbit": {"sizes_of_spin_moments_μB": {"Pu": 1.91}, "net_spin_moment_μB_per_formula_unit": 1.87}, "without_it_on_the_same_k_points": {"sizes_of_spin_moments_μB": {"Pu": 2.1}, "net_spin_moment_μB_per_formula_unit": 2.0}, "list_of_orders": [{"order": "spins opposed in half of the Pu–Pu pairs at 6.22 Å and none at 7.22 Å", "energy_meV_per_magnetic_atom": -5.1}, {"order": "spins opposed in half of the Pu–Pu pairs at 6.22 Å and all at 7.22 Å", "energy_meV_per_magnetic_atom": -5.0}, {"order": "parallel spins", "energy_meV_per_magnetic_atom": 0}, {"order": "spins opposed in none of the Pu–Pu pairs at 6.22 Å and all at 7.22 Å", "energy_meV_per_magnetic_atom": 0.2}, {"order": "spins opposed in all of the Pu–Pu pairs at 6.22 Å and all at 7.22 Å", "energy_meV_per_magnetic_atom": 0.5}]}, "ground_state": {"method": "r²SCAN", "program": "dft", "energy_above_hull_meV_per_atom": 27}, "notes_on_the_results": {"notes": ["By their coarse meshes of k-points, the list's energies can be several meV off.", "The magnetic order is undecided, since the lowest states are too close to rank with confidence. One of them has opposed spins and no net moment, and the values are for another.", "This is the lowest state found from seven collinear starts. The list's distances and energies, per Pu, are from rougher runs with fewer k-points, on the structure to which parallel spins first relaxed. With the two compared states relaxed and with the full k-points, the best other state lies 0.6 meV per Pu higher. The gap depends on the order: in r²SCAN and on the same k-points, another state, with opposed spins and no net moment, has a gap that is 0.08 eV wider. The list leaves out further states, from +0.8 up.", "Parallel spins gain 13.5 meV per Pu by a distortion that changes the crystal's symmetry, to which an opposed order led, and the comparison allows for that. Much of that gain may come from another filling of the f orbitals, and not from the atoms' moves.", "A distortion to a lower symmetry shifts atoms by up to 0.01 Å, which is averaged out in the structure that is given."]}}